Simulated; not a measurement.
{"formula": "Eu7Cl2F12", "space_group": "P-6", "property": "core-level binding energy in X-ray photoemission", "of": {"line": "F 1s"}, "method": {"name": "HSE06 without the valence electrons' spin–orbit coupling, with a core electron taken out of one atom in a supercell of 63 atoms, and the valence electrons relaxed (ΔSCF)", "program": "dft", "known_error": "In our tests without moments, this calculation in HSE06 missed 25 measured lines of B to Ti by 0.45 eV on average, mostly on the low side."}, "notes": ["The spins were started in the crystal's ferromagnetic order.", "Counted from the valence band's top, an energy tells as much of that top as of the atom's charge, and a spectrum that is counted from the Fermi level would lie higher.", "The sites of F are numbered as the structure lists them, and a value without a site is the mean over its atoms.", "The energies are the calculation's own, with no measured line to set their scale. In the supercell, the DFT code's search for a lower state of the electrons was off. Satellites, vibrations and surfaces are left out.", "The remaining notes are on the crystal's structure and ground state.", "r²SCAN can make the volume of a compound of divalent Eu 5% too small.", "r²SCAN puts europium's filled 4f states too high, so the real gap may be much wider than r²SCAN's.", "r²SCAN can choose the wrong magnetic order, or give one to a crystal that really has none."], "caution": "The crystal's structure or ground state is in some doubt; see the notes after the results.", "values": {"binding_energy_from_the_valence_band_top_eV": 684.28, "binding_energy_from_the_valence_band_top_by_site_eV": {"F1": 684.51, "F2": 684.27, "F3": 684.26, "F4": 684.1}, "counted_from": "the valence band's top"}, "structure": {"cell": {"a": 9.98, "c": 3.894}, "sites": [["Eu", "1a", 0, 0, 0], ["Eu", "3j", 0.4104, 0.1119, 0], ["Eu", "3k", 0.1148, 0.7119, 0.5], ["Cl", "1c", "1/3", "2/3", 0], ["Cl", "1f", "2/3", "1/3", 0.5], ["F", "3j", 0.1192, 0.2762, 0], ["F", "3j", 0.4303, 0.3688, 0], ["F", "3k", 0.0479, 0.4353, 0.5], ["F", "3k", 0.2153, 0.1203, 0.5]], "relaxed_in": "r²SCAN", "starting_structure": "a calculated one from the Materials Project"}, "ground_state": {"method": "r²SCAN", "program": "dft", "energy_above_hull_meV_per_atom": 0, "magnetic_order": "ferromagnetic", "kind_of_order_is_decided_in_this_method": false}, "notes_on_the_results": {"notes": ["The same calculation in plain r²SCAN gives a mean of 686.99 eV. Part of that difference is the core's own, and alike in all of the element's crystals.", "The hole leaves the supercell charged. The DFT code adds 0.69 eV for its periodic images, with the electrons' permittivity of 2.9 to 3.0 that it gives in PBEsol+U.", "The remaining notes are on the crystal's structure and ground state.", "The magnetic order is undecided, since the lowest states are too close to rank with confidence.", "The gap depends on the order: in r²SCAN and on the same k-points, another state, with a net moment of 7.0 μB per formula unit, has a gap that is 0.14 eV wider."]}, "run_times": {"this_property": ["HSE06 single point (21 atoms, 54 k-points, spin-polarised): 4.0 min on 16 vCPUs (Intel Xeon).", "PBEsol+U DFPT permittivity and Born charges with their ground state (21 atoms, 144 k-points, further k-points of its own for the field's response, spin-polarised): 3.0 min on 16 vCPUs (Intel Xeon).", "pydefect, image-charge correction: 2 s on 4 vCPUs (AMD EPYC).", "HSE06 ΔSCF core-level binding energy from a ground state and a core-hole run, 4 runs (63 atoms, 18 k-points, spin-polarised): 2.1 to 2.6 h each on 32 vCPUs (Intel Xeon), summing to 9.7 h.", "r²SCAN single point (21 atoms, 54 k-points, spin-polarised): 72 s on 4 vCPUs (Intel Xeon).", "r²SCAN ΔSCF core-level binding energy from a ground state and a core-hole run, 4 runs (63 atoms, 18 k-points, spin-polarised): 6.7 to 21 min each on 16 vCPUs, summing to 62 min.", "Together these used 329 vCPU-hours."]}}